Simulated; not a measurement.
{"formula": "Li3Co3FeO8", "space_group": "C2/m", "property": "band gap", "method": {"name": "HSE06, without phonons or spin–orbit coupling", "program": "dft", "known_error": "In our tests on 44 magnetic insulators of 3d metals, HSE06 missed the measured gap, mostly an edge of absorption, by 0.7 eV on average, and was usually too wide."}, "notes": ["Whether the gap is direct is judged in the zone of the magnetic cell, which is twice as large as the crystal's primitive cell and folds its bands.", "If this gap lies between the filled and the empty d levels of Co, HSE06 may overstate it, since in pyrite it sets such levels over 1 eV farther apart than GW does (Zhang and Jiang, 2021, Front. Chem. 9, 747972).", "Excitations within a partly filled d shell can absorb light far below this gap.", "The remaining notes are on the crystal's structure and ground state.", "r²SCAN+U can choose the wrong magnetic order, or give one to a crystal that really has none."], "caution": "The crystal's structure or ground state is in some doubt; see the notes after the results.", "structure": {"cell": {"a": 9.741, "b": 5.564, "c": 5.699, "beta": 123.72}, "sites": [["Li", "2a", 0, 0, 0], ["Li", "4e", 0.25, 0.25, 0], ["Co", "2c", 0, 0, 0.5], ["Co", "4f", 0.25, 0.25, 0.5], ["Fe", "2d", 0, 0.5, 0.5], ["O", "4i", 0.2328, 0, 0.7118], ["O", "4i", 0.2632, 0, 0.2818], ["O", "8j", 0.013, 0.2517, 0.2877]], "relaxed_in": "r²SCAN+U (U = 2.3 eV on Co and 2.5 eV on Fe)", "starting_structure": "a calculated one from the Materials Project"}, "values": {"band_gap_eV": 2.7, "gap_type": "direct", "least_direct_gap_eV": 2.7, "sizes_of_the_largest_moments_within_atomic_spheres_μB": {"Fe": 1.87}}, "ground_state": {"method": "r²SCAN+U", "program": "dft", "energy_above_hull_meV_per_atom": 65, "band_gap_eV": 1.46, "magnetic_order": "antiferromagnetic"}, "notes_on_the_results": {"notes": ["The remaining notes are on the crystal's structure and ground state.", "Another structure of this formula, one from the Materials Project in space group R-3m, lies 12 meV per atom below the crystal."]}, "run_times": {"this_property": ["HSE06 single point with band energies (30 atoms, 36 k-points, bands at 6 k-points, spin-polarised): 2.2 min on 16 vCPUs (Intel Xeon)."]}}